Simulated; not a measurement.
{"formula": "ZnSeO3", "space_group": "Pnma", "property": "shifts of the vibrations at Γ with pressure", "method": {"name": "harmonic modes at Γ, from force constants by perturbation theory in r²SCAN, in cells with 2% less and more volume, with the shape and atoms relaxed", "program": "The DFT code, with our own scripts for the modes and their slopes", "known_error": "In our tests on 14 insulators without moments, half of 62 measured slopes, all under 10 cm⁻¹ per GPa, were met within 0.4, and nine in ten within 1.1."}, "notes": ["A Grüneisen parameter is −d ln ν/d ln V, and a slope is that times the frequency over the bulk modulus, both at zero pressure and 0 K.", "In our tests, two codes' Grüneisen parameters differed by up to 0.15 for lines above 170 cm⁻¹, and mostly by up to 0.4 for those from 90 to 150, and none under 90 was compared. For a line near 90 cm⁻¹ that pressure softens fast, they were −5.9 and −4.4.", "Polar modes are taken at their transverse frequencies.", "The remaining notes are on the crystal's structure and ground state.", "A real form can lie above another if it is made at high pressure or temperature. DFT can also misrank two forms, as r²SCAN puts rutile above anatase, and hcp Co above bcc.", "The gap in r²SCAN is typically 20 to 30% too narrow, by our tests."], "caution": "The crystal's structure or ground state is in some doubt; see the notes after the results.", "values": {"highest_mode_slope_cm-1_per_GPa": 2.0, "highest_mode_gruneisen_parameter": 0.24, "least_gruneisen_parameter_of_modes_from_50_cm-1": 0.1, "modes": [{"frequency_cm-1": 89, "symmetry": "B3u", "allowed_in": "infrared", "gruneisen_parameter": 5.7, "slope_cm-1_per_GPa": 5.3, "kinetic_energy_and_motion": "Zn 76%, Se 21%"}, {"frequency_cm-1": 97, "symmetry": "B2u", "allowed_in": "infrared", "gruneisen_parameter": 2.8, "slope_cm-1_per_GPa": 2.8, "kinetic_energy_and_motion": "Zn 91%"}, {"frequency_cm-1": 97, "symmetry": "B1u", "allowed_in": "infrared", "gruneisen_parameter": 8.0, "slope_cm-1_per_GPa": 8.2, "kinetic_energy_and_motion": "Zn 57%, Se 28%"}, {"frequency_cm-1": 98, "symmetry": "Au", "allowed_in": "neither Raman nor infrared", "gruneisen_parameter": 4.9, "slope_cm-1_per_GPa": 5.1, "kinetic_energy_and_motion": "Zn 80%, Se 16%"}, {"frequency_cm-1": 116, "symmetry": "Au", "allowed_in": "neither Raman nor infrared", "gruneisen_parameter": 4.1, "slope_cm-1_per_GPa": 5.1, "kinetic_energy_and_motion": "Zn 99%"}, {"frequency_cm-1": 124, "symmetry": "B2u", "allowed_in": "infrared", "gruneisen_parameter": 4.7, "slope_cm-1_per_GPa": 6.2, "kinetic_energy_and_motion": "Zn 84%"}, {"frequency_cm-1": 132, "symmetry": "Ag", "allowed_in": "Raman", "gruneisen_parameter": 1.6, "slope_cm-1_per_GPa": 2.3, "kinetic_energy_and_motion": "Se 72%, O 28%; shifts SeO₃ groups"}, {"frequency_cm-1": 136, "symmetry": "B3g", "allowed_in": "Raman", "gruneisen_parameter": 2.4, "slope_cm-1_per_GPa": 3.5, "kinetic_energy_and_motion": "Se 69%, O 31%; shifts SeO₃ groups"}, {"frequency_cm-1": 140, "symmetry": "Au", "allowed_in": "neither Raman nor infrared", "gruneisen_parameter": 0.5, "slope_cm-1_per_GPa": 0.8, "kinetic_energy_and_motion": "Zn 58%, Se 31%"}, {"frequency_cm-1": 152, "symmetry": "B2g", "allowed_in": "Raman", "gruneisen_parameter": 1.6, "slope_cm-1_per_GPa": 2.6, "kinetic_energy_and_motion": "Se 72%, O 28%; shifts SeO₃ groups"}, {"frequency_cm-1": 152, "symmetry": "B1u", "allowed_in": "infrared", "gruneisen_parameter": 1.9, "slope_cm-1_per_GPa": 3.1, "kinetic_energy_and_motion": "Zn 80%"}, {"frequency_cm-1": 161, "symmetry": "B2u", "allowed_in": "infrared", "gruneisen_parameter": 2.7, "slope_cm-1_per_GPa": 4.6, "kinetic_energy_and_motion": "Zn 58%, O 35%"}, {"frequency_cm-1": 163, "symmetry": "B1g", "allowed_in": "Raman", "gruneisen_parameter": 0.7, "slope_cm-1_per_GPa": 1.3, "kinetic_energy_and_motion": "Se 68%, O 32%; shifts SeO₃ groups"}, {"frequency_cm-1": 165, "symmetry": "B3u", "allowed_in": "infrared", "gruneisen_parameter": 1.8, "slope_cm-1_per_GPa": 3.1, "kinetic_energy_and_motion": "Zn 73%, Se 22%"}, {"frequency_cm-1": 166, "symmetry": "B1u", "allowed_in": "infrared", "gruneisen_parameter": 2.6, "slope_cm-1_per_GPa": 4.5, "kinetic_energy_and_motion": "Zn 75%"}, {"frequency_cm-1": 171, "symmetry": "Ag", "allowed_in": "Raman", "gruneisen_parameter": 1.82, "slope_cm-1_per_GPa": 3.3, "kinetic_energy_and_motion": "Se 59%, O 41%; shifts SeO₃ groups"}, {"frequency_cm-1": 185, "symmetry": "Au", "allowed_in": "neither Raman nor infrared", "gruneisen_parameter": 1.09, "slope_cm-1_per_GPa": 2.1, "kinetic_energy_and_motion": "O 50%, Se 27%, Zn 23%; shifts SeO₃ groups"}, {"frequency_cm-1": 196, "symmetry": "B3u", "allowed_in": "infrared", "gruneisen_parameter": 1.04, "slope_cm-1_per_GPa": 2.2, "kinetic_energy_and_motion": "Zn 59%, Se 24%, O 17%"}, {"frequency_cm-1": 200, "symmetry": "Au", "allowed_in": "neither Raman nor infrared", "gruneisen_parameter": 1.38, "slope_cm-1_per_GPa": 2.9, "kinetic_energy_and_motion": "O 72%, Zn 22%; turns SeO₃ groups"}, {"frequency_cm-1": 207, "symmetry": "B2g", "allowed_in": "Raman", "gruneisen_parameter": 1.09, "slope_cm-1_per_GPa": 2.4, "kinetic_energy_and_motion": "Se 79%, O 21%; shifts SeO₃ groups"}, {"frequency_cm-1": 217, "symmetry": "B3u", "allowed_in": "infrared", "gruneisen_parameter": 1.51, "slope_cm-1_per_GPa": 3.5, "kinetic_energy_and_motion": "Zn 39%, O 36%, Se 25%; shifts SeO₃ groups"}, {"frequency_cm-1": 228, "symmetry": "B1u", "allowed_in": "infrared", "gruneisen_parameter": 1.1, "slope_cm-1_per_GPa": 2.7, "kinetic_energy_and_motion": "O 42%, Se 39%, Zn 19%"}, {"frequency_cm-1": 234, "symmetry": "B1g", "allowed_in": "Raman", "gruneisen_parameter": 3.63, "slope_cm-1_per_GPa": 9.0, "kinetic_energy_and_motion": "O 96%; turns SeO₃ groups"}, {"frequency_cm-1": 236, "symmetry": "Ag", "allowed_in": "Raman", "gruneisen_parameter": 0.86, "slope_cm-1_per_GPa": 2.1, "kinetic_energy_and_motion": "O 82%, Se 18%; turns SeO₃ groups"}, {"frequency_cm-1": 247, "symmetry": "B2u", "allowed_in": "infrared", "gruneisen_parameter": 0.48, "slope_cm-1_per_GPa": 1.2, "kinetic_energy_and_motion": "O 68%, Zn 19%; turns SeO₃ groups"}, {"frequency_cm-1": 269, "symmetry": "B2g", "allowed_in": "Raman", "gruneisen_parameter": 0.89, "slope_cm-1_per_GPa": 2.5, "kinetic_energy_and_motion": "O 90%; turns SeO₃ groups"}, {"frequency_cm-1": 282, "symmetry": "B3g", "allowed_in": "Raman", "gruneisen_parameter": 1.7, "slope_cm-1_per_GPa": 5.1, "kinetic_energy_and_motion": "O 100%; turns SeO₃ groups"}, {"frequency_cm-1": 285, "symmetry": "B3u", "allowed_in": "infrared", "gruneisen_parameter": 0.63, "slope_cm-1_per_GPa": 1.9, "kinetic_energy_and_motion": "O 72%, Se 16%; turns SeO₃ groups"}, {"frequency_cm-1": 291, "symmetry": "B1u", "allowed_in": "infrared", "gruneisen_parameter": 0.18, "slope_cm-1_per_GPa": 0.6, "kinetic_energy_and_motion": "O 54%, Zn 33%; turns SeO₃ groups"}, {"frequency_cm-1": 298, "symmetry": "B1g", "allowed_in": "Raman", "gruneisen_parameter": 1.49, "slope_cm-1_per_GPa": 4.7, "kinetic_energy_and_motion": "O 92%; turns SeO₃ groups"}, {"frequency_cm-1": 307, "symmetry": "Au", "allowed_in": "neither Raman nor infrared", "gruneisen_parameter": 0.96, "slope_cm-1_per_GPa": 3.1, "kinetic_energy_and_motion": "O 81%, Zn 16%; turns SeO₃ groups"}, {"frequency_cm-1": 308, "symmetry": "B2u", "allowed_in": "infrared", "gruneisen_parameter": 1.62, "slope_cm-1_per_GPa": 5.3, "kinetic_energy_and_motion": "O 81%; turns SeO₃ groups"}, {"frequency_cm-1": 360, "symmetry": "B1u", "allowed_in": "infrared", "gruneisen_parameter": 0.63, "slope_cm-1_per_GPa": 2.4, "kinetic_energy_and_motion": "O 86%; bends SeO₃ groups"}, {"frequency_cm-1": 374, "symmetry": "Ag", "allowed_in": "Raman", "gruneisen_parameter": 0.79, "slope_cm-1_per_GPa": 3.1, "kinetic_energy_and_motion": "O 88%; bends SeO₃ groups"}, {"frequency_cm-1": 379, "symmetry": "B3u", "allowed_in": "infrared", "gruneisen_parameter": 0.54, "slope_cm-1_per_GPa": 2.2, "kinetic_energy_and_motion": "O 85%; bends SeO₃ groups"}, {"frequency_cm-1": 394, "symmetry": "B3g", "allowed_in": "Raman", "gruneisen_parameter": 0.93, "slope_cm-1_per_GPa": 3.9, "kinetic_energy_and_motion": "O 94%; bends SeO₃ groups"}, {"frequency_cm-1": 396, "symmetry": "B1g", "allowed_in": "Raman", "gruneisen_parameter": 1.06, "slope_cm-1_per_GPa": 4.4, "kinetic_energy_and_motion": "O 100%; bends SeO₃ groups"}, {"frequency_cm-1": 402, "symmetry": "B3g", "allowed_in": "Raman", "gruneisen_parameter": 1.59, "slope_cm-1_per_GPa": 6.8, "kinetic_energy_and_motion": "O 94%; turns SeO₃ groups"}, {"frequency_cm-1": 406, "symmetry": "Au", "allowed_in": "neither Raman nor infrared", "gruneisen_parameter": 1.56, "slope_cm-1_per_GPa": 6.7, "kinetic_energy_and_motion": "O 98%; bends SeO₃ groups"}, {"frequency_cm-1": 406, "symmetry": "B2g", "allowed_in": "Raman", "gruneisen_parameter": 1.02, "slope_cm-1_per_GPa": 4.4, "kinetic_energy_and_motion": "O 95%; bends SeO₃ groups"}, {"frequency_cm-1": 433, "symmetry": "Ag", "allowed_in": "Raman", "gruneisen_parameter": 0.7, "slope_cm-1_per_GPa": 3.2, "kinetic_energy_and_motion": "O 88%; bends SeO₃ groups"}, {"frequency_cm-1": 449, "symmetry": "B2u", "allowed_in": "infrared", "gruneisen_parameter": 0.96, "slope_cm-1_per_GPa": 4.6, "kinetic_energy_and_motion": "O 94%; bends SeO₃ groups"}, {"frequency_cm-1": 454, "symmetry": "B3u", "allowed_in": "infrared", "gruneisen_parameter": 0.66, "slope_cm-1_per_GPa": 3.2, "kinetic_energy_and_motion": "O 85%; bends SeO₃ groups"}, {"frequency_cm-1": 464, "symmetry": "B1u", "allowed_in": "infrared", "gruneisen_parameter": 0.64, "slope_cm-1_per_GPa": 3.1, "kinetic_energy_and_motion": "O 87%; bends SeO₃ groups"}, {"frequency_cm-1": 491, "symmetry": "B2g", "allowed_in": "Raman", "gruneisen_parameter": 0.71, "slope_cm-1_per_GPa": 3.7, "kinetic_energy_and_motion": "O 93%; bends SeO₃ groups"}, {"frequency_cm-1": 642, "symmetry": "B3g", "allowed_in": "Raman", "gruneisen_parameter": 0.24, "slope_cm-1_per_GPa": 1.6, "kinetic_energy_and_motion": "O 81%, Se 19%; stretches Se–O antisymmetrically"}, {"frequency_cm-1": 646, "symmetry": "B2u", "allowed_in": "infrared", "gruneisen_parameter": 0.16, "slope_cm-1_per_GPa": 1.1, "kinetic_energy_and_motion": "O 85%, Se 15%; stretches Se–O antisymmetrically"}, {"frequency_cm-1": 652, "symmetry": "Ag", "allowed_in": "Raman", "gruneisen_parameter": 0.41, "slope_cm-1_per_GPa": 2.9, "kinetic_energy_and_motion": "O 82%, Se 18%; stretches Se–O antisymmetrically"}, {"frequency_cm-1": 670, "symmetry": "Au", "allowed_in": "neither Raman nor infrared", "gruneisen_parameter": 0.1, "slope_cm-1_per_GPa": 0.7, "kinetic_energy_and_motion": "O 84%, Se 15%; stretches Se–O antisymmetrically"}, {"frequency_cm-1": 672, "symmetry": "B1u", "allowed_in": "infrared", "gruneisen_parameter": 0.31, "slope_cm-1_per_GPa": 2.2, "kinetic_energy_and_motion": "O 82%, Se 18%; stretches Se–O antisymmetrically"}, {"frequency_cm-1": 679, "symmetry": "B2g", "allowed_in": "Raman", "gruneisen_parameter": 0.16, "slope_cm-1_per_GPa": 1.2, "kinetic_energy_and_motion": "O 84%, Se 16%; stretches Se–O antisymmetrically"}, {"frequency_cm-1": 686, "symmetry": "B3u", "allowed_in": "infrared", "gruneisen_parameter": 0.35, "slope_cm-1_per_GPa": 2.5, "kinetic_energy_and_motion": "O 81%, Se 19%; stretches Se–O antisymmetrically"}, {"frequency_cm-1": 741, "symmetry": "B1g", "allowed_in": "Raman", "gruneisen_parameter": 0.21, "slope_cm-1_per_GPa": 1.6, "kinetic_energy_and_motion": "O 81%, Se 19%; stretches Se–O antisymmetrically"}, {"frequency_cm-1": 750, "symmetry": "Ag", "allowed_in": "Raman", "gruneisen_parameter": 0.1, "slope_cm-1_per_GPa": 0.8, "kinetic_energy_and_motion": "O 90%; stretches Se–O symmetrically"}, {"frequency_cm-1": 752, "symmetry": "B2g", "allowed_in": "Raman", "gruneisen_parameter": 0.18, "slope_cm-1_per_GPa": 1.4, "kinetic_energy_and_motion": "O 90%; stretches Se–O symmetrically"}, {"frequency_cm-1": 757, "symmetry": "B3u", "allowed_in": "infrared", "gruneisen_parameter": 0.13, "slope_cm-1_per_GPa": 1.0, "kinetic_energy_and_motion": "O 90%; stretches Se–O symmetrically"}, {"frequency_cm-1": 785, "symmetry": "B1u", "allowed_in": "infrared", "gruneisen_parameter": 0.24, "slope_cm-1_per_GPa": 2.0, "kinetic_energy_and_motion": "O 89%; stretches Se–O symmetrically"}], "bulk_modulus_GPa": 94, "percent_change_of_axes_for_1_percent_of_volume": {"a": 0.28, "b": 0.37, "c": 0.35}}, "structure": {"cell": {"a": 5.929, "b": 7.661, "c": 5.046}, "sites": [["Zn", "4a", 0, 0, 0], ["Se", "4c", 0.0271, 0.25, 0.484], ["O", "4c", 0.0743, 0.25, 0.8203], ["O", "8d", 0.1878, 0.0777, 0.3679]], "relaxed_in": "r²SCAN", "starting_structure": "a calculated one from the Materials Project"}, "ground_state": {"method": "r²SCAN", "program": "dft", "energy_above_hull_meV_per_atom": 44, "magnetic_order": "none"}, "notes_on_the_results": {"notes": ["A separate calculation of its harmonic spectrum, by frozen waves, found no imaginary mode at its own wavevectors.", "The remaining notes are on the crystal's structure and ground state.", "The crystal lies 44 meV per atom above another structure of this formula, a measured one (COD 9017370) in space group Pbca."]}, "run_times": {"this_property": ["r²SCAN relaxation in a fixed cell, 6 runs (20 atoms, 180 k-points): from 11 s (1 step) to 28 s (6 steps) on 16 vCPUs (AMD EPYC), summing to 2.1 min.", "r²SCAN DFPT Γ-point phonons with their ground state, 3 runs (20 atoms, 54 k-points): 29 to 39 s each on 16 vCPUs, summing to 1.7 min.", "Together these used 60 vCPU-minutes."]}}